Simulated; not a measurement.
{"formula": "Nb2VSe2S4", "space_group": "P3m1", "property": "magnetic moments under pressure", "method": {"name": "r²SCAN+rVV10, from cells of slightly less and more volume with the shape and atoms relaxed, at 0 K", "program": "dft", "known_error": "In our tests of r²SCAN on three strongly magnetic metals, the net moment's fall with pressure was within 12% of the measured one in two of them, but three times too small in YFe₂, and in 29 crystals whose d ln m/d ln V was 1 or more, another meta-GGA found no magnetic order in half, and typically differed by a factor of two in the rest."}, "notes": ["Its molecules, chains or layers are only weakly bound to one another, so the modulus, and any slope per GPa, is rough.", "The remaining notes are on the crystal's structure and ground state.", "Without a U, r²SCAN+rVV10 can turn an insulating sulfide or selenide with moments into a metal, as r²SCAN did GaV₄S₈ in our tests, though most such metals had no gap in HSE06 either.", "r²SCAN+rVV10 can give a metal moments that are too large, or that the real one lacks, and can choose the wrong order."], "caution": "Some of these results are doubtful; see the notes after them.", "structure": {"cell": {"a": 3.34, "c": 19.221}, "sites": [["Nb", "1a", 0, 0, 0], ["Nb", "1b", "1/3", "2/3", 0.3204], ["V", "1a", 0, 0, 0.6468], ["Se", "1b", "1/3", "2/3", 0.5646], ["Se", "1b", "1/3", "2/3", 0.729], ["S", "1a", 0, 0, 0.2392], ["S", "1a", 0, 0, 0.4016], ["S", "1b", "1/3", "2/3", 0.0812], ["S", "1b", "1/3", "2/3", 0.9188]], "relaxed_in": "r²SCAN+rVV10", "starting_structure": "a calculated one from the Alexandria database"}, "values": {"log_moment_slope_with_log_volume": null, "hydrostatic_bulk_modulus_GPa": 33.2}, "ground_state": {"method": "r²SCAN+rVV10", "program": "dft", "energy_above_hull_meV_per_atom": 68, "magnetic_order": "ferromagnetic", "kind_of_order_is_decided_in_this_method": false}, "notes_on_the_results": {"notes": ["With 2% less and more volume (steps of 0.02 in ln V), and the shape and atoms relaxed, in the same magnetic order, the pressure changes by +0.74 and −0.58 GPa, which is a bulk modulus of 33.2 GPa. Each 1% of volume changes a by 0.12% and c by 0.76%.", "The integral of the spin density's size, which is 0.37 μB per atom, changes by −1.70% when squeezed and by +0.77% when stretched. Those make no single slope, as where the spin state changes. The squeezed side alone gives a d ln m/d ln V of 0.85 and the stretched side 0.38, and neither counts as a result.", "Its elastic constants didn't settle whether the structure is mechanically stable, and these results are for it with its symmetry kept.", "The remaining notes are on the crystal's structure and ground state.", "The magnetic order is undecided, since the lowest states are too close to rank with confidence."]}, "run_times": {"this_property": ["r²SCAN+rVV10 relaxation in a fixed cell, 5 runs (9 atoms, 450 k-points, spin-polarised): from 23 s (1 step) to 57 s (3 steps) on 16 vCPUs (Intel Xeon), summing to 3.6 min."]}}